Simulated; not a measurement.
{"formula": "GaV3O8", "space_group": "Cm", "property": "surface energy and band edges", "of": {"face": "(0 0 1)", "terminations": ["2 O, with VO at 0.23 Å beneath it as cut", "2 O, with GaO at 0.33 Å beneath it as cut"]}, "method": {"name": "r²SCAN+U (U = 1 eV on V) on a slab", "program": "dft"}, "notes": ["Those differ slightly, which adds to the error of any difference between the runs, and can by itself fail a check.", "The cut breaks 13.6 V–O (2.08 to 2.40 Å) and 4.5 Ga–O (2.15 Å) bonds per nm², for the two new faces together.", "The slab's two sides differ, so its energy and stress are their means, and any pair of numbers is in the order of the terminations.", "With a U, the d or f electrons at a face may have several states, and no other was sought.", "The slab is bare and stoichiometric. A learned potential (PET-OMat) chose its cut.", "The remaining notes are on the crystal's structure and ground state.", "r²SCAN+U can choose the wrong magnetic order, or give one to a crystal that really has none.", "A U can give moments to a compound with one d electron that really has none, as it does the metal SrVO₃, and VO₂, whose ions really pair."], "caution": "Some of these results are doubtful; see the notes after them.", "structure": {"cell": {"a": 11.843, "b": 3.723, "c": 6.477, "beta": 106.95}, "sites": [["Ga", "2a", 0, 0, 0], ["V", "2a", 0.0914, 0, 0.5696], ["V", "2a", 0.3017, 0, 0.0346], ["V", "2a", 0.3971, 0, 0.6141], ["O", "2a", 0.0618, 0, 0.3034], ["O", "2a", 0.1511, 0, 0.9446], ["O", "2a", 0.2566, 0, 0.6487], ["O", "2a", 0.3377, 0, 0.3016], ["O", "2a", 0.4578, 0, 0.9492], ["O", "2a", 0.5629, 0, 0.6119], ["O", "2a", 0.8309, 0, 1.0017], ["O", "2a", 0.9412, 0, 0.6532]], "relaxed_in": "r²SCAN+U (U = 1 eV on V)", "starting_structure": "a calculated one from the Alexandria database", "slab": {"atoms": 36, "thickness_A": 18.6, "surface_cell": {"a": 3.72, "b": 6.21, "gamma": 107.4}}}, "values": {"mean_surface_energy_J_per_m2": null, "ionisation_energy_eV": null, "electron_affinity_eV": null}, "ground_state": {"method": "r²SCAN+U", "program": "dft", "energy_above_hull_meV_per_atom": 32, "magnetic_order": "ferromagnetic", "kind_of_order_is_decided_in_this_method": false}, "notes_on_the_results": {"notes": ["As cut, the slab has an electric field inside, from a polar cut or from charge that passes between its sides, and it wasn't relaxed. Another termination of this face needn't have one. Such a field tilts a slab's levels, and makes its energy depend on its thickness. So its figures are unreliable, and none is given as a value.", "The remaining notes are on the crystal's structure and ground state.", "Another structure of this formula, one from Alexandria in space group Cm too, with much the same sites, lies 5 meV per atom below the crystal.", "The magnetic order is undecided, since the lowest states are too close to rank with confidence."], "on_the_method": {"known_error": "None applies, since it gives no value."}}, "run_times": {"this_property": ["The learned potential PET-OMat, first guess at the structure, which DFT may not use (12 atoms): 8 s on 4 vCPUs (Intel Xeon).", "The learned potential PET-OMat, screening and relaxations of candidate slabs, 4 runs (at most 96 atoms): from 90 s (1 face) to 6.8 min (14 faces) on 16 vCPUs, summing to 15 min.", "r²SCAN+U single point, 24 runs (spin-polarised): from 18 s (12 atoms, 384 k-points) to 15 min (120 atoms, 15 k-points, cell with vacuum) on 16 vCPUs, summing to 57 min.", "r²SCAN+U single point (120 atoms, 45 k-points, spin-polarised, cell with vacuum): 8.8 min on 32 vCPUs (AMD EPYC).", "r²SCAN+U relaxation in a fixed cell, 12 runs (spin-polarised): from 37 s (12 atoms, 240 k-points, 7 steps) to 19 min (72 atoms, 12 k-points, cell with vacuum, 22 steps) on 16 vCPUs (AMD EPYC), summing to 68 min.", "r²SCAN+U relaxation in a fixed cell (120 atoms, 18 k-points, spin-polarised, cell with vacuum, 6 steps): 9.2 min on 32 vCPUs (AMD EPYC).", "r²SCAN+U single point with band energies, 4 runs (spin-polarised): from 10 s (12 atoms, 196 k-points, bands at 1 k-point) to 6.3 min (72 atoms, 20 k-points, bands at 20 k-points, cell with vacuum) on 16 vCPUs (AMD EPYC), summing to 15 min.", "r²SCAN+U single point with band energies (12 atoms, 72 k-points, bands at 1 k-point, spin-polarised): 15 s on 4 vCPUs (AMD EPYC).", "r²SCAN+U single point with band energies (120 atoms, 45 k-points, bands at 17 k-points, spin-polarised, cell with vacuum): 23 min on 32 vCPUs (Intel Xeon).", "HSE06 single point with band energies (12 atoms, 72 k-points, bands at 5 k-points, spin-polarised): 51 s on 16 vCPUs (AMD EPYC).", "HSE06 single point, 2 runs (72 atoms, spin-polarised, cell with vacuum): 87 min (6 k-points) and 3.9 h (8 k-points) on 32 vCPUs.", "HSE06 single point, 2 runs (9 k-points, spin-polarised, cell with vacuum): 26 min (36 atoms) and 70 min (48 atoms) on 16 vCPUs (AMD EPYC).", "r²SCAN+U single point, 3 runs (spin-polarised, cell with vacuum): from 32 min (60 atoms, 81 k-points) to 1.8 h (120 atoms, 45 k-points) on 32 vCPUs, summing to 3.2 h.", "r²SCAN+U single point (72 atoms, 20 k-points, spin-polarised, cell with vacuum): 26 min on 16 vCPUs (AMD EPYC).", "Together these used 369 vCPU-hours.", "These runs were for 5 cuts of its faces together."]}}